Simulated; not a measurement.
{"formula": "ScPdSb", "space_group": "F-43m", "property": "surface energy and band edges", "of": {"face": "(1 0 0)", "terminations": ["Pd, with ScSb at 1.59 Å beneath it as cut", "ScSb, with Pd at 1.59 Å beneath it as cut"]}, "method": {"name": "r²SCAN on a slab, with HSE06 for the band edges that are marked so", "program": "dft", "known_error": "In our tests on ten faces, ionisation energies were on average 0.4 eV off in HSE06 and 0.8 in r²SCAN, and up to 1.1 and 1.7 too low (MgO), and seven faces' affinities 0.3 and 0.4 eV off on average, and up to 0.9 and 1.2; the surface energy is untested."}, "notes": ["The band edges given are the crystal's own.", "The surface stress is rough: in our test on one face of a metal, it went from 0.8 to 1.9 N/m with the mesh and the thickness.", "The cut breaks 9.9 Pd–Sb (2.75 Å), 9.9 Sc–Pd (2.75 Å) and 9.9 Sc–Sb (3.17 Å) bonds per nm², for the two new faces together.", "The slab's two sides differ, so its energy and stress are their means, and any pair of numbers is in the order of the terminations.", "The slab is bare and stoichiometric. A learned potential (PET-OMat) chose its cut and starting positions, from which r²SCAN relaxed it, with its middle held. A reconstruction may have been missed.", "The values leave out spin–orbit coupling."], "caution": "Some of these results are doubtful; see the notes after them.", "structure": {"cell": {"a": 6.342}, "sites": [["Sc", "4a", 0, 0, 0], ["Pd", "4c", 0.25, 0.25, 0.25], ["Sb", "4b", 0.5, 0.5, 0.5]], "relaxed_in": "r²SCAN", "starting_structure": "a calculated one from the Materials Project", "slab": {"atoms": 21, "thickness_A": 22.2, "surface_cell": {"a": 4.48, "b": 4.48, "gamma": 90.0}}}, "values": {"mean_surface_energy_J_per_m2": 1.32, "ionisation_energy_eV": [3.72, 3.75], "electron_affinity_eV": [3.39, 3.41], "ionisation_energy_hse06_eV": [3.68, 3.75], "electron_affinity_hse06_eV": [3.21, 3.28], "work_function_eV": [3.49, 3.51], "mean_tensile_surface_stress_averaged_over_directions_N_per_m": 1.1, "outer_atoms_move_out_from_slab_middle_A": [{"Pd": -0.21}, {"Sc": -0.09, "Sb": 0.08}]}, "ground_state": {"method": "r²SCAN", "program": "dft", "energy_above_hull_meV_per_atom": 0, "magnetic_order": "none"}, "notes_on_the_results": {"notes": ["The slab has no gap, because its faces have states of their own or charge passes between them. Moments or a larger reconstruction could open a gap and lower the energy.", "HSE06 was run on a mesh that is coarse for a slab with no gap, so its band edges are less sure.", "Another cut of this face gives 1.26 J/m².", "The remaining notes are on the crystal's structure and ground state.", "Without spin–orbit coupling, a narrow gap in r²SCAN of a compound of Sb, Te, Hg or Tl can be too wide as well as too narrow."]}, "run_times": {"this_property": ["The learned potential PET-OMat, first guess at the structure, which DFT may not use (3 atoms): 12 s on 4 vCPUs (Intel Xeon).", "The learned potential PET-OMat, screening and relaxations of candidate slabs, 3 runs (at most 128 atoms): from 20 s (1 face) to 58 s (8 faces) on 16 vCPUs (Intel Xeon), summing to 1.8 min.", "r²SCAN relaxation in a fixed cell, 10 runs (cell with vacuum): from 13 s (12 atoms, 81 k-points, 4 steps) to 67 s (42 atoms, 36 k-points, 3 steps) on 16 vCPUs (AMD EPYC), summing to 5.2 min.", "r²SCAN relaxation in a fixed cell (12 atoms, 25 k-points, cell with vacuum, 4 steps): 27 s on 4 vCPUs (AMD EPYC).", "r²SCAN single point, 14 runs: from 11 s (3 atoms, 539 k-points) to 76 s (21 atoms, 35 k-points, cell with vacuum) on 4 vCPUs (AMD EPYC), summing to 9.7 min.", "r²SCAN single point, 8 runs (cell with vacuum): from 24 s (18 atoms, 169 k-points) to 73 s (42 atoms, 81 k-points) on 16 vCPUs (AMD EPYC), summing to 5.6 min.", "r²SCAN single point with band energies, 2 runs (cell with vacuum): 56 s (30 atoms, 35 k-points, bands at 26 k-points) and 1.7 min (42 atoms, 81 k-points, bands at 16 k-points) on 16 vCPUs (AMD EPYC).", "r²SCAN single point with band energies, 2 runs (3 atoms, bands at 1 k-point): 6 s (6×6×6 k-mesh) and 6 s (7×7×7 k-mesh) on 4 vCPUs (AMD EPYC).", "HSE06 single point with band energies (3 atoms, 6×6×6 k-mesh, bands at 1 k-point): 21 s on 16 vCPUs (AMD EPYC).", "HSE06 single point, 3 runs (cell with vacuum): from 78 s (12 atoms, 25 k-points) to 4.2 min (15 atoms, 25 k-points) on 16 vCPUs (AMD EPYC), summing to 9.6 min.", "HSE06 single point (30 atoms, 16 k-points, cell with vacuum): 2.9 min on 16 vCPUs (AMD EPYC).", "Together these used 8.2 vCPU-hours.", "These runs were for 4 cuts of its faces together."]}}